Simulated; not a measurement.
{"formula": "Sn(IO3)4", "space_group": "P-1", "property": "point defect", "of": {"defect": "interstitial Li"}, "method": {"name": "HSE06 supercell at one k-point, with the atoms held where r²SCAN+rVV10 left them after a search in PBEsol, and corrected for its size", "program": "VASP 6.6.1, with our DFT code for the band gap and the permittivities, and pydefect 0.10.1 for the correction"}, "notes": ["Charges from +1 to −1 were calculated, in a supercell of 68 atoms whose images lie 10.3 Å apart. There, at one mean-value k-point, away from Γ, VASP relaxed seven defect structures with PBEsol, and then, with r²SCAN+rVV10, the best at each charge that the defect held. A relaxation stops, often at its first step in the second functional, once it is predicted to gain under 4 meV more in the first or 8 meV in the second, and that gain is counted. One that runs out of steps may have up to 50 meV left. The size correction (after Kumagai and Oba) uses a static permittivity of 8.3 to 13.5 by axis.", "Only its likeliest places were calculated, so a lower one may have been missed. Only the nearest neighbours are listed, so longer bonds may be left out.", "The remaining notes are on the crystal's structure and ground state.", "The gap in r²SCAN+rVV10 is typically 20 to 30% too narrow, by our tests."], "caution": "Some of these results are doubtful; see the notes after them.", "structure": {"cell": {"a": 5.054, "b": 6.196, "c": 8.338, "alpha": 88.43, "beta": 88.81, "gamma": 89.26}, "sites": [["Sn", "1a", 0, 0, 0], ["I", "2i", 0.0142, 0.2946, 0.6544], ["I", "2i", 0.4969, 0.2293, 0.2598], ["O", "2i", 0.1435, 0.2515, 0.8605], ["O", "2i", 0.1585, 0.563, 0.6209], ["O", "2i", 0.2143, 0.0563, 0.2], ["O", "2i", 0.2672, 0.1377, 0.5533], ["O", "2i", 0.3057, 0.7996, 0.9261], ["O", "2i", 0.3479, 0.4818, 0.2094]], "relaxed_in": "r²SCAN+rVV10", "starting_structure": "a measured one from the Crystallography Open Database"}, "values": {"host_band_gap_eV": 4.21, "stable_charges": null, "transition_levels": null}, "ground_state": {"method": "r²SCAN+rVV10", "program": "our DFT code", "energy_above_hull_meV_per_atom": 4, "magnetic_order": "none"}, "notes_on_the_results": {"notes": ["VASP then ran HSE06 on three of the defect's structures and on the perfect cell, with the atoms held. Those are the states that were stable in r²SCAN or might become so, and the hybrid hasn't tested any other charge. The valence-band top is the perfect cell's highest level, moved by r²SCAN's step from its k-point to the true top, and the gap of 4.2 eV is HSE06's by our DFT code. These values leave out spin–orbit coupling, which narrows the ground state's gap by 0.04 eV.", "The study in r²SCAN has these doubts. A charge more negative than 0 would be unusual for this defect, and isn't counted. By this method an electron also traps itself in the perfect crystal, by 0.72 eV, so no more than the rest of its depth binds it to the defect. Whether a charge more negative than 0 is stable isn't known, since that turns on an energy that this method can't give. The hybrid ran only on its structures, so a level beside a charge of −1 isn't settled here either.", "As the Fermi level rises through the gap, the defect's charge seems to go from +1 to −1. (+1/−1) isn't settled: at a charge of 0, the study in r²SCAN, with self-interaction taken out, traps its electron, and the hybrid binds it less than that study does, and by under 0.6 eV if at all, on a structure from that study. Whatever that state's energy, the charges +1 and −1 cross 3.42 eV above the valence-band top and 0.79 eV below the conduction-band bottom, so the donor level is at least that deep. The charge of −1 may not be stable at all, since the state at a charge of 0 may lie lower.", "Counting from the valence-band top, the study from r²SCAN+rVV10's energies, in the same gap, has (+1/0) at 3.04 eV; (0/−1) unsettled at 3.71 eV. That study's energy at a charge of 0 isn't plain r²SCAN's, whose self-interaction tends to spread a carrier. The trapped electron's energy is taken from its orbital, as calculated in the same structure without that carrier. Not all of that study's levels are settled.", "At a charge of +1, it has 5 O at 1.91 to 2.31 Å. At a charge of −1, it has 2 O at 1.91 to 1.98 Å, and one O atom has moved 1.3 Å off its site.", "With self-interaction taken out, the study in r²SCAN traps an electron 1.17 eV from the conduction-band bottom, at a charge of 0. Methods can differ by half an eV or more on such a carrier, even on one structure.", "At a charge of −1 the defect has more electrons than its kind usually holds. The extra electrons may be trapped on the host's atoms beside it, and no run shows whether they would be lower if trapped far away.", "These further numbers aren't settled. A state at a charge of 0 isn't counted, since a carrier is bound less than in r²SCAN with its self-interaction taken out. If it is counted, then by HSE06's own states, at +1, 0 and −1, the metastable (+1/0) lies 0.59 eV below the conduction-band bottom.", "HSE06 often makes so wide a gap too narrow, by a few tenths of an eV or, in the widest, by over 2 eV, so levels may lie further from one edge or both than is given, and one just inside the true gap may be missed."], "on_the_method": {"known_error": "This sort of defect wasn't checked systematically, but donors' levels deeper than 0.1 eV were 0.3 eV from measured ones on average, and anion vacancies' 0.5 eV."}}, "run_times": {"this_property": ["Our DFT code, r²SCAN single point (17 atoms, 36 k-points): 15 s on 4 vCPUs (AMD EPYC).", "Our DFT code, r²SCAN single point (17 atoms, 144 k-points): 12 s on 16 vCPUs (AMD EPYC).", "Our DFT code, r²SCAN single point with band energies, 3 runs (17 atoms, 36 k-points): from 8 s (bands at 30 k-points) to 17 s (bands at 131 k-points) on 16 vCPUs (AMD EPYC), summing to 35 s.", "Our DFT code, HSE06 single point with band energies (17 atoms, 24 k-points, bands at 5 k-points): 77 s on 16 vCPUs (AMD EPYC).", "Our DFT code, r²SCAN single point with band energies (17 atoms, 72 k-points, bands at 4 k-points): 8 s on 16 vCPUs (AMD EPYC).", "Our DFT code, r²SCAN DFPT Γ-point phonons, permittivity and Born charges with their ground state (17 atoms, 36 k-points, further k-points of its own for the field's response): 36 s on 16 vCPUs (AMD EPYC).", "pydefect, finite-size charge corrections, 16 runs: 2 to 3 s each on 4 vCPUs, summing to 36 s.", "Its runs, timed or not, include those on the perfect crystal, and the semilocal search for the defect's structures."]}}